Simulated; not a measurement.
{"formula": "PdTeSe", "space_group": "P3m1", "property": "relaxed structure and formation energy", "method": {"name": "r²SCAN+rVV10", "program": "dft", "known_error": "On layered crystals in our tests, it missed measured formation enthalpies by 0.08 eV per atom and volumes by 1.9% on average. Its competing phases and elements may have used any of our builds. Put on one zero, their energies agreed within 0.13 meV per atom in nine of ten, but about one magnetic run in fifty ended in another state."}, "notes": ["A learned potential took the relaxation's first steps, and DFT finished it. No distortion of lower symmetry was looked for, except any that an order of spins or orbitals brings, so the crystal may be unstable against one.", "The values with spin–orbit coupling rest on a further run, with no atom moved. All the others leave it out.", "The hull is built from a list of measured and predicted phases of these elements, in the same method. Most of those were relaxed by a learned potential and then loosely by DFT, which in a few left the potential's cell as it was.", "In our tests the cohesive energies of 22 transition metals missed by 0.4 eV per atom on average, and a compound carries its elements' errors in proportion.", "The states at the Fermi level are averaged over about 0.1 eV.", "The formation energy is relative to fcc Pd (ferromagnetic in r²SCAN+rVV10, unlike the real metal; the moments lower that metal by about 10 meV per Pd atom), trigonal Te and trigonal Se.", "Our list of phases has no other structure of this formula, so none was compared.", "The relaxed crystal is itself among the listed phases, one from the Materials Project."], "values": {"formation_energy_eV_per_atom": -0.34, "energy_above_hull_meV_per_atom": 0, "cohesive_energy_eV_per_atom": 3.56, "band_gap_eV": 0.0, "states_at_fermi_level_per_eV_per_atom": 0.43, "unenhanced_sommerfeld_coefficient_mJ_per_K2_per_mol_of_atoms": 1.02, "density_g_per_cm3": 7.88, "volume_Å3_per_atom": 21.98, "magnetic_order": "none", "formation_energy_with_spin_orbit_eV_per_atom": -0.337, "band_gap_with_spin_orbit_eV": 0.0, "states_at_fermi_level_with_spin_orbit_per_eV_per_atom": 0.43, "dimensions_of_bonding": 2, "is_polar": true, "nearest_neighbours_Å": {"Pd–Se": 2.59, "Pd–Te": 2.66}, "neighbours": {"Pd": "3 Se at 2.59 Å and 3 Te at 2.66 Å [PdSe₃Te₃ octahedron, angles 84 to 98°]", "Te": "3 Pd at 2.66 Å", "Se": "3 Pd at 2.59 Å"}, "shortest_distances_of_other_pairs_Å": {"Pd–Pd": 3.91}, "lowest_mixture_of_other_formulas": [{"formula": "PdSe2", "space_group": "P-3m1", "share_of_atoms": 0.5, "formation_energy_eV_per_atom": -0.323, "structure_is_by_analogy": true}, {"formula": "PdTe2", "space_group": "P-3m1", "share_of_atoms": 0.5, "formation_energy_eV_per_atom": -0.349, "structure_is_from": "the Materials Project"}], "energy_above_that_mixture_meV_per_atom": -4}, "structure": {"cell": {"a": 3.908, "c": 4.984}, "sites": [["Pd", "1a", 0, 0, 0], ["Te", "1b", "1/3", "2/3", 0.2824], ["Se", "1c", "2/3", "1/3", 0.746]], "relaxed_in": "r²SCAN+rVV10", "before_relaxation": {"source": "a calculated one from the Materials Project", "space_group": "P3m1", "cell": {"a": 3.927, "c": 5.029}, "sites": [["Pd", "1a", 0, 0, 0], ["Te", "1b", "1/3", "2/3", 0.2784], ["Se", "1c", "2/3", "1/3", 0.7484]]}}, "notes_on_the_results": {"notes": ["Through its 3 Te and 3 Se, Pd shares edges with 6 Pd.", "The strongest bonds, judged by their lengths, form layers, and the shortest contact between those is Te–Se at 3.23 Å.", "The PdSe₂ in the mixture lies 9 meV per atom below a measured form, which is in space group Pbca (COD 1539273).", "No lower state came from starting with parallel spins."]}, "run_times": {"relaxation_and_ground_state": ["r²SCAN+rVV10 single point, 4 runs (3 atoms): from 7 s (144 k-points, spin-polarised) to 12 s (486 k-points, spin-polarised, light settings) on 4 vCPUs (AMD EPYC), summing to 35 s.", "r²SCAN+rVV10 relaxation (3 atoms, 800 k-points, 7 steps): 18 s on 4 vCPUs (AMD EPYC).", "r²SCAN+rVV10 relaxation (3 atoms, 3,757 k-points, 5 steps): 18 s on 16 vCPUs (AMD EPYC).", "r²SCAN+rVV10 single point with band energies (3 atoms, 800 k-points, bands at 406 k-points): 19 s on 4 vCPUs (AMD EPYC).", "r²SCAN+rVV10 single point with density of states (3 atoms, 2,304 k-points): 21 s on 4 vCPUs (AMD EPYC).", "r²SCAN+rVV10+SOC single point with density of states (3 atoms, 2,304 k-points): 24 s on 16 vCPUs (AMD EPYC).", "Together these used 17 vCPU-minutes."]}}